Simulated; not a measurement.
{"formula": "Fe2TiO4", "space_group": "Imma", "property": "the elastic constants, and the bulk, shear and Young's moduli", "method": {"name": "small strains, starting from the crystal as relaxed in AM05", "program": "VASP 6.6.1", "run_in": "AM05", "as_run": ["VASP strained the relaxed crystal, in AM05."], "by_quantity": ["elastic constant C₁₁, elastic constant C₁₂, elastic constant C₁₃, elastic constant C₃₃, elastic constant C₄₄, elastic constant C₆₆: AM05; in the model cell's axes, which needn't be the real crystal's"], "in_general": "The cell is strained slightly along each independent direction, its atoms are relaxed, and the elastic constants are read from the stresses, in the ground state's own method and magnetic order. The moduli are Hill's means for a dense polycrystal at 0 K. They say how a perfect crystal gives at first, and nothing of when it yields or breaks. Our DFT code, VASP or ABINIT gives the forces and stresses, and our own scripts fit the constants to them. Outside our DFT code they also relax the atoms, and they correct VASP's stress for its cutoff.", "caveats": ["The ground state's runs didn't search the filling of the open d or f shell, so a state of lower energy, perhaps with a gap, may have been missed.", "The real crystal is a cubic inverse spinel, with Ti and Fe mixed on the octahedral sites. This is an ordered model of it, in Imma, whose a and b axes lie at 45° to the cube's."]}, "notes": ["VASP strained the relaxed crystal, in AM05."], "structure": {"cell": {"a": 5.771, "b": 5.968, "c": 8.422}, "sites": [["Fe", "4c", 0.25, 0.25, 0.25], ["Fe", "4e", 0, 0.25, 0.6369], ["Ti", "4a", 0, 0, 0], ["O", "8h", 0, 0.0093, 0.2364], ["O", "8i", 0.2339, 0.25, 0.0031]], "relaxed_in": "AM05", "starting_structure": "a guess, made by putting its elements into the structure of NiFe2O4 from the Materials Project"}, "values": {"bulk_modulus_in_GPa": 172, "shear_modulus_in_GPa": 47, "Young's_modulus_in_GPa": 129}, "notes_on_the_results": {"notes": ["Elastic constants in GPa (atoms relaxed under strains of about 2%, x along a and y in the plane of a and b): C₁₁ = 215, C₁₂ = 129, C₁₃ = 138, C₂₂ = 298, C₂₃ = 145, C₃₃ = 225, C₄₄ = 46.8, C₅₅ = 51.7, C₆₆ = 34.0.", "A polycrystal, by Hill's mean: bulk modulus 172 GPa, shear modulus 46.9 GPa, Young's modulus 129 GPa, Poisson's ratio 0.37."]}, "run_times": {"this_calculation": ["The learned potential PET-OMat, finite-difference Hessian to precondition DFT's relaxation, 7 runs (14 atoms): 9 to 11 s each on 4 vCPUs (AMD EPYC), summing to 68 s.", "VASP, AM05 relaxation in a fixed cell for the elastic constants, 7 runs (14 atoms, 10×10×10 k-mesh, spin-polarised): from 28 min (2 steps) to 2.5 h (4 steps) on 16 vCPUs, summing to 11 h.", "Together these used 178 vCPU-hours."]}}